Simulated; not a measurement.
{"formula": "La8As3Se4S", "space_group": "R-3m", "property": "Bader charges", "method": {"name": "r²SCAN+rVV10, with Bader's analysis of the density", "program": "our DFT code", "known_error": "In our tests on over 100 crystals, our DFT code's and VASP's mean charges of an element differed by 0.01 e in the median, and by about 0.3 e at most, in perchlorates, where our DFT code's match a calculation with all the electrons."}, "notes": ["A Bader charge is not an oxidation state: in a salt it's usually smaller, and in an alloy it also counts how the atoms share the space.", "Our own script averages the atoms' charges, and gives any maximum of the density on a bond between two like atoms of a non-metal or metalloid to those atoms.", "Electrons between the atoms, as in an electride, count as an atom's unless the density has a maximum there."], "structure": {"cell": {"a": 8.599, "c": 21.188}, "sites": [["La", "6c", 0, 0, 0.2473], ["La", "18h", 0.1658, 0.8342, 0.5799], ["As", "9d", 0.5, 0, 0.5], ["Se", "3a", 0, 0, 0], ["Se", "9e", 0.5, 0, 0], ["S", "3b", 0, 0, 0.5]], "relaxed_in": "r²SCAN+rVV10", "starting_structure": "a calculated one from the Alexandria database"}, "values": {"mean_charges_e": {"La": 1.6, "As": -1.81, "Se": -1.46, "S": -1.55}, "mean_basin_volumes_Å3": {"La": 23.2, "As": 34.2, "Se": 33.6, "S": 29.6}}, "ground_state": {"method": "r²SCAN+rVV10", "program": "our DFT code", "energy_above_hull_meV_per_atom": 3, "magnetic_order": "none"}, "run_times": {"this_property": ["Our DFT code, r²SCAN+rVV10 single point with Bader charges (16 atoms, 8×8×8 k-mesh): 32 s on 16 vCPUs (AMD EPYC)."]}}